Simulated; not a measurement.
{"step": "Al(hfac)I2* → Al(hfac)I* + I*", "abbreviations": {"hfac": "hexafluoroacetylacetonate, C5HO2F6"}, "face": "η₂-CuAl(001)", "about": "Part of a network of reactions for the thermal atomic layer deposition of CuAl on itself. The slab was cut from the crystal at rev-vdW-DF2's lattice (a = 12.064, b = 4.085, c = 6.914 Å), and is 11.3 Å thick, with its lowest 70% of atoms held and Al and Cu outermost. That cell is monoclinic, with β = 124.9°. In rev-vdW-DF2 it had the lowest surface energy of 43 endings of 6 low-index faces that aren't polar, each in its smallest cell, at chemical potentials midway between those of the film's equilibria with its two neighbouring solids. In rev-vdW-DF2's tests of this slab with Cl, CO and an adatom, a finer k-mesh than the energies' moved an energy of adsorption by up to 0.02 eV (1.6%), a wider cell (where the site was the same) by 0.01 eV (1.1%), and more held layers by 0.05 eV (3.6%), where the percentages are of those energies' mean size. The film is taken to be this form of the crystal, though it may grow in another, or be amorphous.", "method": "Plane-wave PAW DFT in our DFT code. rev-vdW-DF2 made the structures and vibrations, from starts that learned potentials proposed, and r²SCAN+rVV10, optB88-vdW and RPBE are single points on those structures. optB88-vdW is close kin to rev-vdW-DF2, so their agreement shows little, and RPBE has no dispersion, so it binds large fragments too weakly. A star marks what is adsorbed. Each fragment is alone in its cell on a clean face, where a film that grows is crowded and rough. Energies are electronic, with no zero-point energy unless they say so. The slab is Al72Cu66, with its lowest 96 atoms held, in a cell of 1.48 nm² by 30 Å, with a dipole correction. Its k-mesh is 2×2 shifted for structures and 3×3 shifted for energies, which are extrapolated from a Gaussian smearing of 0.2 eV. Each energy had a search for lower electronic states. rev-vdW-DF2's also tested for a magnet, and the other methods have spin only where it found one. Wavenumbers are with the slab held still, so by the reduced mass the stretch of a bond to one of its atoms is too low, by up to about half where that atom is much the lighter. Reactants and products are each at their lowest found, and apart, from runs that aren't among those timed here. Free molecules and solids were relaxed in rev-vdW-DF2 too, in cells and meshes of their own, and each method has one cutoff for them and the slab. Atoms count as bonded within 1.22 times the sum of their covalent radii plus 0.1 Å, and hollows of different stacking aren't told apart.", "search": "The learned potential PET-MAD began 18 scans and 40 guesses with the bonds half made, and refined the lowest, which it also tried at 24 other places. Another learned potential climbed from 32 copies of the lowest tops. DFT tried 4 of the lowest paths, and a lower one may exist. Moves between sites and conformers are taken to be faster than the step. One calculator jumped between all these structures, which is the likely cause of any warning on its trajectory's energy.", "known_errors": ["Against 15 barriers of small molecules on Ru, Rh, Ir and NiAl, derived from measurements (three are those of functionals that match molecular beams, one of them RPBE), the mean absolute error was 0.41 eV (46% of the mean size) in rev-vdW-DF2, 0.50 (55%) in r²SCAN+rVV10, 0.35 (39%) in optB88-vdW and 0.16 (18%) in RPBE. On average rev-vdW-DF2 put the 7 from the gas 0.56 eV (77%) too low, the 5 splittings on the surface 0.29 eV (31%) too low and the 3 recombinations 0.28 eV (22%) too high. In rev-vdW-DF2, 29 differences between them of over 0.2 eV (0.87 on average) were 58% off, and 86% had the right sign. So rev-vdW-DF2 missed our pass mark (0.2 eV and 25%, with differences under 50% off and 85% right in sign). RPBE met it. Trends between faces are barely tested. No measured case had a halogen, a precursor or a large ligand, or was on Mo or a silicide.", "In all 26 whole reactions that were checked against tabulated enthalpies (of metal halides, carbonyls and RuO₄), all four methods put the way from the gaseous precursor to the film too far uphill, by a mean 1.6 to 1.9 eV a molecule (47% to 57% of the mean size). Their spread doesn't show this error, and how it's shared among the steps is unknown.", "A random 162 steps were searched again on PET-MAD alone, about three times as hard and from another seed. In rev-vdW-DF2 its top was over 0.1 eV lower (about 14% of a typical barrier) in 24, and that much higher in 11. Only 10 of the lower ones were converged saddles that lead to the products, and those were at most 0.5 eV lower.", "As a test of the program alone, VASP made r²SCAN+rVV10 single points on the same structures for 1099 steps of smaller fragments without spin. Its barriers differed from our DFT code's by a mean 0.004 eV (0.6% of their mean size), and by at most 0.03."], "outcome": "The top is a saddle that was converged on DFT's forces, with a negative curvature along its mode. DFT relaxations from its two sides gave the structures before and after it. Those could stop at 0.05 eV/Å, so either may be a shelf and no true minimum.", "top_above_the_reactants_eV": {"rev-vdW-DF2": 0.02, "r²SCAN+rVV10": 0.05, "optB88-vdW": 0.02, "RPBE": 0.01, "range": "0.04 eV, of values near zero (0.03 eV without RPBE)"}, "top_above_the_free_molecule_eV": {"rev-vdW-DF2": -2.92, "r²SCAN+rVV10": -3.14, "optB88-vdW": -3.21, "RPBE": -0.78, "range": "2.43 eV, 97% of their mean size (0.29 eV without RPBE)", "signs": "agree"}, "reaction_energy_eV": {"rev-vdW-DF2": -0.85, "r²SCAN+rVV10": -0.81, "optB88-vdW": -0.86, "RPBE": -0.95, "range": "0.14 eV, 16% of their mean size (0.05 eV without RPBE)", "signs": "agree"}, "rates": {"about": "By transition-state theory, at kT/h over the highest in free energy of the top and the two sides, with no tunnelling, diffusion or count of equivalent paths. Where two fragments meet, a constant is per site, and is to be multiplied by both coverages. The adsorbate's atoms vibrate harmonically on a rigid slab, with imaginary modes and those under 50 cm⁻¹ raised to that, which understates the entropy of what is loosely bound.", "°C": [200, 300, 400], "forward": {"rev-vdW-DF2_zero_point_change_to_the_top_eV": 0.0, "rev-vdW-DF2_prefactor_over_the_top_at_300_°C_per_s": "1.9e+12", "log10_rate_constant_per_s": {"rev-vdW-DF2": [12.0, 12.1, 12.1], "r²SCAN+rVV10": [11.8, 11.9, 11.9], "optB88-vdW": [12.0, 12.1, 12.1], "RPBE": [12.1, 12.2, 12.2], "range": [0.3, 0.3, 0.3], "range_without_RPBE": [0.2, 0.2, 0.2]}}, "backward": {"rev-vdW-DF2_zero_point_change_to_the_top_eV": -0.01, "rev-vdW-DF2_prefactor_over_the_top_at_300_°C_per_s": "1.3e+12", "log10_rate_constant_per_s": {"rev-vdW-DF2": [3.0, 4.6, 5.7], "r²SCAN+rVV10": [3.1, 4.7, 5.8], "optB88-vdW": [2.8, 4.5, 5.6], "RPBE": [2.0, 3.7, 5.0], "range": [1.1, 1.0, 0.8], "range_without_RPBE": [0.3, 0.2, 0.2]}}, "from_the_gas": {"about": "Of an ideal gas that is trapped at every collision, and then either leaves or takes this step, on 15 sites a nm².", "collisions_per_site_and_s_at_10_Pa": [3700.0, 3300.0, 3100.0], "log10_chance_per_collision": {"rev-vdW-DF2": [0.0, 0.0, 0.0], "r²SCAN+rVV10": [0.0, 0.0, 0.0], "optB88-vdW": [0.0, 0.0, 0.0], "RPBE": [0.0, -0.5, -1.3], "range": [0.0, 0.5, 1.3], "range_without_RPBE": [0.0, 0.0, 0.0]}}}, "in_rev-vdW-DF2": {"apart": {"Al(hfac)I2*": "I to 1 Al; O to 1 Al (×2); C to 1 Al", "Al(hfac)I*": "Al to 2 Al and 1 Cu; O to 1 Al (×2); C to 1 Al", "I*": "I to 2 Al"}, "along_the_path": {"before": {"eV_against_the_top_on_the_structures_mesh": -0.01, "parting_Al1–I2_Å": 2.62, "bonded": "I to 1 Al; O to 1 Al (×2); C to 1 Al"}, "top": {"eV_against_the_top_on_the_structures_mesh": 0.0, "parting_Al1–I2_Å": 2.67, "bonded": "Al to 1 Al; I to 1 Al; O to 1 Al (×2); C to 1 Al"}, "after": {"eV_against_the_top_on_the_structures_mesh": -0.71, "parting_Al1–I2_Å": 3.89, "bonded": "Al to 1 Al and 1 Cu; I to 2 Al; O to 1 Al (×2); C to 1 Al"}}, "at_the_top": {"bonds_to_the_slab_Å": {"Al1–Al(s)": [3.15], "I2–Al(s)": [2.75], "O4–Al(s)": [1.99], "C8–Al(s)": [2.2], "O9–Al(s)": [1.92]}, "own_bonds_Å": {"Al1–I2": 2.67, "Al1–I3": 2.5, "Al1–O4": 1.85, "O4–C5": 1.41, "C5–C6": 1.35, "C6–C8": 1.47, "Al1–O9": 1.87, "C8–O9": 1.48, "C8–C10": 1.52, "C10–F11": 1.37, "C10–F12": 1.35, "C10–F13": 1.36, "C5–C14": 1.51, "C14–F15": 1.37, "C14–F16": 1.35, "C14–F17": 1.35}, "bader_charge_e": -1.89, "bader_charges_e": {"Al1": 2.25, "I2": -0.72, "I3": -0.67, "O4": -1.42, "C5": 0.42, "C6": -0.03, "C8": -0.0, "O9": -1.43, "C10": 1.71, "F11": -0.66, "F12": -0.63, "F13": -0.64, "C14": 1.74, "F15": -0.65, "F16": -0.62, "F17": -0.63}, "work_function_eV": {"clean": 4.1, "with_it": 4.62}, "largest_move_of_a_slab_atom_Å": 0.38, "wavenumbers_cm-1": "20i 28 30 39 48 49 58 60 75 87 94 105 108 148 160 179 214 264 280 296 308 330 352 369 410 443 469 500 536 542 577 599 613 627 680 731 745 808 856 907 989 1041 1046 1073 1095 1133 1168 1258 1284 1605 3099", "structure_Å": "Al1 0.00 0.00 2.75; I2 0.23 -2.66 2.72; I3 -0.50 0.22 5.19; O4 1.71 0.28 2.12; C5 2.16 1.51 2.64; C6 1.37 2.61 2.70; H7 1.79 3.48 3.21; C8 0.05 2.79 2.08; O9 -0.65 1.51 1.86; C10 -0.82 3.72 2.91; F11 -2.04 3.93 2.34; F12 -1.06 3.32 4.17; F13 -0.21 4.94 3.00; C14 3.45 1.41 3.41; F15 4.44 0.80 2.70; F16 3.30 0.68 4.53; F17 3.91 2.63 3.77; Al(s) -1.38 1.08 0.14; Al(s) -0.16 -2.89 0.01; Al(s) 2.12 0.05 0.18; Al(s) 0.67 3.76 0.21"}}, "notes": ["Whatever has over nine atoms other than H is in a wider cell than the rest. Each energy is taken against its own cell's clean slab.", "No barrier was sought between the gas and its adsorbed state."], "run_times": ["a search for a fragment's poses with the learned potential PET-MAD (155 atoms): 2,437 s on 16 vCPUs (Intel Xeon).", "a search for a step's saddles with the learned potential PET-MAD (155 atoms): 2,479 s on 16 vCPUs (AMD EPYC).", "rev-vdW-DF2 search for a saddle and its ends in our DFT code, with the learned potential PET-MAD choosing the steps, 2 runs (155 atoms): 781 to 2,290 s each on 16 vCPUs (AMD EPYC, Intel Xeon).", "rev-vdW-DF2 relaxation of a slab in our DFT code (138 atoms): 83 s on 16 vCPUs (AMD EPYC).", "rev-vdW-DF2 single point on a slab in our DFT code, with a search for lower electronic states, 2 runs (138 atoms): 58 to 892 s each on 16 vCPUs (AMD EPYC, Intel Xeon).", "r²SCAN+rVV10 single point on a slab in our DFT code, with a search for lower electronic states, 2 runs (138 to 155 atoms): 311 to 867 s each on 16 vCPUs (AMD EPYC, Intel Xeon).", "optB88-vdW single point on a slab in our DFT code, with a search for lower electronic states, 2 runs (138 to 155 atoms): 238 to 295 s each on 16 vCPUs (Intel Xeon).", "RPBE single point on a slab in our DFT code, with a search for lower electronic states, 2 runs (138 to 155 atoms): 123 to 166 s each on 16 vCPUs (Intel Xeon).", "searches for saddles and their ends with a learned potential, and not DFT (155 atoms): 31 s on one shared H100.", "a run of our DFT code that needed more memory (155 atoms): 1,082 s on 16 vCPUs (AMD EPYC).", "rev-vdW-DF2 single point on a slab in our DFT code, with a search for lower electronic states (155 atoms): 445 s on 32 vCPUs (AMD EPYC).", "rev-vdW-DF2 force constants of an adsorbate by finite differences in our DFT code, 3 runs (155 atoms): 1,299 to 3,487 s each on 16 vCPUs (Intel Xeon)."]}